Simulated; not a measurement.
{"formula": "Bi12GeO20", "space_group": "I23", "property": "the electronic and static permittivities, Born charges and optical vibrations at Γ", "method": {"name": "the dielectric response, starting from the crystal as relaxed in PBE+D3", "program": "our DFT code", "run_in": "PBE+D3", "as_run": ["Our DFT code calculated the response to a field and the vibrations at Γ by perturbation theory in PBE+D3, for the relaxed crystal."], "by_quantity": ["birefringence: PBE+D3, of the electrons alone, at long wavelengths; in size", "refractive index: PBE+D3, of the electrons alone, at long wavelengths"], "in_general": "Perturbation theory gives the electronic permittivity and, except in most magnets, the Born charges. Where it can't take the ground state's functional, another stands in. Harmonic vibrations give the ions' part. Against measurements, r²SCAN's electronic permittivity was typically 5% off (HSE06's 2%), at worst 31% high or 66% low, and the top frequency 3%. Across 120 crystals, r²SCAN's static permittivity was typically 4% off below 20, and 21% above. Our DFT code gives the electrons' response and force constants. A repeat uses VASP. Our own scripts take slopes where runs give only forces or Berry phases, impose symmetry and sum rules, find the modes, and apply Gonze and Lee's formulas."}, "notes": ["Our DFT code calculated the response to a field and the vibrations at Γ by perturbation theory in PBE+D3, for the relaxed crystal."], "structure": {"cell": {"a": 10.178}, "sites": [["Bi", "24f", 0.0149, 0.1754, 0.6808], ["Ge", "2a", 0, 0, 0], ["O", "8c", 0.1015, 0.1015, 0.1015], ["O", "8c", 0.3048, 0.3048, 0.3048], ["O", "24f", 0.0121, 0.367, 0.2468]], "relaxed_in": "PBE+D3", "starting_structure": "a measured one from the Crystallography Open Database"}, "values": {"electronic_permittivity": 6.37, "static_permittivity": 33.5, "refractive_index": 2.525, "birefringence": 0, "lowest_optical_vibration_at_Γ_in_cm⁻¹": 47, "highest_vibration_at_Γ_without_the_longitudinal_shift_in_cm⁻¹": 677, "highest_vibration_at_Γ_with_the_longitudinal_shift_in_cm⁻¹": 677}, "notes_on_the_results": {"notes": ["Electronic permittivity ε∞, with the ions held: 6.37. Well below the gap and above the vibrations, the mean gives a refractive index of 2.525.", "Born charges in e, as means over directions: Bi +4.29 (principal values +3.34, +4.48 and +5.06), Ge +3.30, O1 −2.67, O2 −2.85 (principal values −3.65, −3.65 and −1.26), O3 −2.73 (principal values −3.94, −2.61 and −1.64).", "Static permittivity, with the ions free and the cell held: 33.5. Of the 27.1 that the ions add to the mean, 6.11 comes from the vibration at 104 cm⁻¹ (kinetic energy 75% Bi and 21% O), 6.03 from that at 122 cm⁻¹ (34% O, 33% Bi and 33% Ge) and 3.72 from that at 226 cm⁻¹ (92% O). The lowest vibration that adds 0.1 or more is at 47 cm⁻¹ (97% Bi), and adds 2.09. The polar vibrations' mean frequency, weighted by what each adds and taken over inverse squares, is 99 cm⁻¹.", "Optical vibrations at Γ, without the longitudinal shift, run from 47 to 677 cm⁻¹, and number 96. The lowest one's kinetic energy is 97% Bi, and the highest one's 100% O. With the field that a long polar wave brings, the polar vibrations reach 657 cm⁻¹ at most, so the highest frequency is still the 677 of one that isn't polar."]}, "run_times": {"this_calculation": ["Our DFT code, PBE+D3 DFPT Γ-point phonons, permittivity and Born charges with their ground state (33 atoms, 3×3×3 k-mesh, 4×4×4 k-mesh for the field's response in a reduced basis): 12 min on 16 vCPUs (Intel Xeon)."]}}